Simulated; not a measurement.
{"formula": "Ba2Ga5Ge3", "space_group": "P-4m2", "property": "Bader charges", "method": {"name": "r²SCAN, with Bader's analysis of the density", "program": "our DFT code", "known_error": "In our tests on over 100 crystals, our DFT code's and VASP's mean charges of an element differed by 0.01 e in the median, and by about 0.3 e at most, in perchlorates, where our DFT code's match a calculation with all the electrons."}, "notes": ["Sites are numbered by element in the order of the structure's list, and are given only where an element's atoms differ by 0.05 e or more.", "A Bader charge is not an oxidation state: in a salt it's usually smaller, and in an alloy it also counts how the atoms share the space.", "Our own script averages the atoms' charges, and gives any maximum of the density on a bond between two like atoms of a non-metal or metalloid to those atoms.", "Electrons between the atoms, as in an electride, count as an atom's unless the density has a maximum there."], "values": {"mean_charges_e": {"Ba": 1.25, "Ga": -0.22, "Ge": -0.47}, "charges_of_unlike_sites_e": {"Ga1": -0.29, "Ga2": -0.3, "Ga3": 0.01, "Ga4": -0.27, "Ge1": -0.33, "Ge2": -0.54}, "mean_basin_volumes_Å3": {"Ba": 26.2, "Ga": 21.4, "Ge": 23.3}}, "structure": {"cell": {"a": 4.759, "c": 10.125}, "sites": [["Ba", "2g", 0, 0.5, 0.2486], ["Ga", "1a", 0, 0, 0], ["Ga", "1b", 0.5, 0.5, 0], ["Ga", "1c", 0.5, 0.5, 0.5], ["Ga", "2g", 0, 0.5, 0.8757], ["Ge", "1d", 0, 0, 0.5], ["Ge", "2g", 0, 0.5, 0.618]], "relaxed_in": "r²SCAN", "starting_structure": "a calculated one from the Alexandria database"}, "ground_state": {"method": "r²SCAN", "program": "our DFT code", "energy_above_hull_meV_per_atom": 82, "magnetic_order": "none"}, "notes_on_the_results": {"notes": ["The remaining notes are on the crystal's structure and ground state.", "Another structure of this formula, one from Alexandria in space group Ibam, lies 16 meV per atom below the crystal."]}, "run_times": {"this_property": ["Our DFT code, r²SCAN single point with Bader charges (10 atoms, 384 k-points): 48 s on 4 vCPUs (Intel Xeon)."]}}